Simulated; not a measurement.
{"formula": "Na4UO2(CO3)3", "space_group": "Cc", "property": "dielectric response", "method": {"name": "r²SCAN perturbation theory, at 0 K", "program": "dft", "known_error": "In our tests against measurements, in r²SCAN, electronic permittivities under 5, in transition metals' compounds, were typically 10% off (4 crystals), and static ones under 20 were 4% off (85, mostly measured at room temperature), but no tested crystal had Pa or a heavier actinide."}, "notes": ["The indices and the reflectance, at normal incidence, hold well below the gap and above the vibrations, and the polarisability is by Clausius and Mossotti's relation. A single permittivity is a mean over directions, and the single index and the reflectance follow from the mean electronic permittivity. The principal indices are listed lowest first, and the birefringence is their spread.", "Tensors have x along a and y in the plane of a and b, and a Born tensor is that of the atom at its site's listed position, with a row for each direction of the field. An element's sites are numbered in the structure's order.", "The listed frequencies are harmonic, at Γ and transverse, with each degenerate set given once. Stability away from Γ wasn't calculated.", "The static permittivity is for a cell that keeps its shape, so it leaves out any part from a piezoelectric strain.", "The values leave out spin–orbit coupling.", "The remaining notes are on the crystal's structure and ground state.", "Where empty 5f levels set the gap, that in r²SCAN can be far narrower than a hybrid functional's, and we haven't tested it against measurement.", "With spin–orbit coupling a gap in r²SCAN is usually too narrow, so it needn't be nearer the real one than the gap without."], "structure": {"cell": {"a": 9.26, "b": 16.042, "c": 6.42, "beta": 92.13}, "sites": [["Na", "4a", 0, 0.0039, 0], ["Na", "4a", 0.0886, 0.2186, 0.7919], ["Na", "4a", 0.1312, 0.4364, 0.7944], ["Na", "4a", 0.285, 0.1518, 0.2121], ["U", "4a", 0.0022, 0.3338, 0.2567], ["C", "4a", 0.2942, 0.036, 0.7953], ["C", "4a", 0.3011, 0.3729, 0.2201], ["C", "4a", 0.41, 0.3357, 0.7376], ["O", "4a", 0.0418, 0.1878, 0.2004], ["O", "4a", 0.1981, 0.4283, 0.1948], ["O", "4a", 0.2, 0.0199, 0.2931], ["O", "4a", 0.2548, 0.2973, 0.243], ["O", "4a", 0.2646, 0.1145, 0.8297], ["O", "4a", 0.3239, 0.2748, 0.7812], ["O", "4a", 0.3717, 0.4105, 0.7323], ["O", "4a", 0.4323, 0.3918, 0.2236], ["O", "4a", 0.4293, 0.0218, 0.7613], ["O", "4a", 0.4738, 0.1639, 0.473], ["O", "4a", 0.5304, 0.1679, 0.0407]], "relaxed_in": "r²SCAN", "starting_structure": "a measured one from the Crystallography Open Database"}, "values": {"static_permittivity": 6.89, "electronic_permittivity": 2.65, "ionic_permittivity": 4.24, "refractive_index": 1.63, "principal_refractive_indices": [1.521, 1.677, 1.677], "birefringence": 0.156, "reflectance_below_the_gap": 0.057, "electronic_polarisability_Å3_per_formula_unit": 20.2, "static_permittivity_tensor": [[6.7, 0, 0.27], [0, 6.45, 0], [0.27, 0, 7.52]], "electronic_permittivity_tensor": [[2.81, 0, -0.05], [0, 2.81, 0], [-0.05, 0, 2.32]], "born_charges_e": [{"site": "Na1", "mean": 1.25, "tensor": [[1.33, 0.03, 0.02], [0.04, 1.33, 0], [-0.02, 0, 1.08]]}, {"site": "Na2", "mean": 1.17, "tensor": [[1.35, 0.04, 0.01], [-0.09, 0.94, 0.03], [-0.06, -0.01, 1.2]]}, {"site": "Na3", "mean": 1.16, "tensor": [[1.02, -0.1, -0.01], [-0.23, 1.27, -0.09], [-0.02, 0, 1.2]]}, {"site": "Na4", "mean": 1.16, "tensor": [[1.06, -0.26, -0.04], [-0.13, 1.23, -0.01], [-0.02, 0.01, 1.21]]}, {"site": "U", "mean": 4.34, "tensor": [[4.0, 0.12, 0], [-0.13, 4.0, 0.07], [0.06, 0.09, 5.03]]}, {"site": "C1", "mean": 1.99, "tensor": [[2.61, 0.66, -0.23], [0.89, 2.88, 0.22], [-0.26, 0.14, 0.48]]}, {"site": "C2", "mean": 1.98, "tensor": [[3.49, 0.37, 0.07], [0.16, 2.02, -0.2], [0, -0.18, 0.44]]}, {"site": "C3", "mean": 1.99, "tensor": [[2.14, -0.66, -0.34], [-0.46, 3.34, -0.19], [-0.32, -0.17, 0.5]]}, {"site": "O1", "mean": -1.32, "tensor": [[-1.64, -0.37, 0.18], [-0.21, -1.78, -0.08], [0.23, -0.09, -0.55]]}, {"site": "O2", "mean": -1.32, "tensor": [[-1.97, 0, 0.05], [0.16, -1.43, 0.13], [0.03, 0.17, -0.55]]}, {"site": "O3", "mean": -1.45, "tensor": [[-1.73, 0.84, -0.01], [1.05, -1.87, 0.08], [0.05, -0.04, -0.75]]}, {"site": "O4", "mean": -1.31, "tensor": [[-1.88, -0.16, 0.09], [-0.2, -1.49, 0.09], [0.05, 0.09, -0.54]]}, {"site": "O5", "mean": -1.33, "tensor": [[-1.49, -0.11, 0.2], [-0.27, -1.91, -0.08], [0.23, -0.1, -0.58]]}, {"site": "O6", "mean": -1.3, "tensor": [[-1.41, 0.09, 0.23], [0.13, -1.93, 0.13], [0.16, 0.15, -0.57]]}, {"site": "O7", "mean": -1.46, "tensor": [[-1.04, 0.67, 0.03], [0.48, -2.59, 0.06], [0, 0.04, -0.76]]}, {"site": "O8", "mean": -1.45, "tensor": [[-2.66, -0.5, -0.07], [-0.31, -0.94, 0.01], [0.04, 0, -0.75]]}, {"site": "O9", "mean": -1.31, "tensor": [[-1.74, -0.28, 0.2], [-0.25, -1.64, -0.03], [0.17, 0.01, -0.56]]}, {"site": "O10", "mean": -1.39, "tensor": [[-0.7, 0.06, -0.19], [-0.05, -0.73, -0.07], [-0.17, -0.03, -2.75]]}, {"site": "O11", "mean": -1.4, "tensor": [[-0.73, 0.02, -0.2], [-0.05, -0.69, -0.04], [-0.17, -0.02, -2.79]]}], "infrared_active_frequencies_cm-1": [59, 62, 62, 66, 69, 76, 92, 93, 102, 108, 110, 113, 116, 120, 121, 122, 125, 129, 132, 134, 136, 143, 146, 149, 150, 156, 162, 164, 168, 169, 173, 176, 178, 181, 187, 190, 191, 191, 195, 203, 203, 206, 212, 217, 223, 223, 239, 239, 241, 254, 255, 256, 260, 264, 264, 265, 265, 267, 271, 281, 284, 289, 290, 295, 296, 300, 300, 309, 313, 314, 315, 689, 690, 699, 699, 699, 700, 721, 722, 724, 725, 726, 739, 794, 798, 802, 803, 832, 832, 832, 849, 849, 851, 1072, 1072, 1074, 1074, 1082, 1083, 1327, 1339, 1346, 1346, 1367, 1368, 1572, 1576, 1592, 1596, 1601, 1648], "permittivity_that_each_adds": [0.05, 0.04, 0.0, 0.14, 0.0, 0.04, 0.01, 0.17, 0.41, 0.23, 0.0, 0.0, 0.05, 0.01, 0.02, 0.1, 0.06, 0.0, 0.04, 0.29, 0.0, 0.37, 0.06, 0.0, 0.02, 0.03, 0.01, 0.0, 0.01, 0.03, 0.09, 0.1, 0.0, 0.0, 0.04, 0.0, 0.02, 0.01, 0.0, 0.0, 0.0, 0.0, 0.26, 0.0, 0.13, 0.01, 0.01, 0.0, 0.1, 0.01, 0.14, 0.05, 0.0, 0.1, 0.03, 0.05, 0.04, 0.06, 0.04, 0.0, 0.01, 0.04, 0.01, 0.06, 0.0, 0.11, 0.14, 0.0, 0.01, 0.02, 0.01, 0.0, 0.0, 0.0, 0.0, 0.0, 0.0, 0.01, 0.0, 0.01, 0.0, 0.01, 0.0, 0.01, 0.0, 0.09, 0.0, 0.02, 0.01, 0.0, 0.0, 0.0, 0.0, 0.0, 0.0, 0.0, 0.0, 0.0, 0.0, 0.0, 0.0, 0.03, 0.03, 0.0, 0.0, 0.06, 0.06, 0.01, 0.01, 0.0, 0.0], "other_optical_frequencies_cm-1": [], "highest_polar_longitudinal_frequency_cm-1": 1648}, "measured": ["Measured on Na4UO2(CO3)3 (phase not stated): refractive index 1.645 (at 589 nm, middle principal value).", "Measured on Na4UO2(CO3)3 (phase not stated): refractive index 1.531 (at 589 nm, least principal value)."], "ground_state": {"method": "r²SCAN", "program": "dft", "energy_above_hull_meV_per_atom": 0, "magnetic_order": "none"}, "notes_on_the_results": {"notes": ["Of the 4.24 that the ions add to the mean permittivity, 0.41 comes from the vibration at 102 cm⁻¹ (kinetic energy 54% Na and 41% O) and 0.37 from that at 143 cm⁻¹ (52% Na and 41% O). The lowest vibration that adds 0.1 or more is at 66 cm⁻¹ (53% O, 22% Na and 17% U), and adds 0.14. The polar vibrations' mean frequency, weighted by what each adds and taken over inverse squares, is 141 cm⁻¹. That leaves out those under 66 cm⁻¹, which together add only 0.09.", "The lowest optical vibration's kinetic energy is 56% O and 27% U, and the highest one's 71% C and 28% O."]}, "run_times": {"this_property": ["r²SCAN DFPT Γ-point phonons, permittivity and Born charges with their ground state (38 atoms, 36 k-points, 4×4×4 k-mesh for the field's response in a reduced basis): 87 min on 16 vCPUs (Intel Xeon)."]}}